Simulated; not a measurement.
{"formula": "Tl5Ca3Cl12", "space_group": "P-62m", "property": "Bader charges", "method": {"name": "r²SCAN+rVV10, with Bader's analysis of the density", "program": "our DFT code", "known_error": "In our tests on over 100 crystals, our DFT code's and VASP's mean charges of an element differed by 0.01 e in the median, and by about 0.3 e at most, in perchlorates, where our DFT code's match a calculation with all the electrons."}, "notes": ["Sites are numbered by element in the order of the structure's list, and are given only where an element's atoms differ by 0.05 e or more.", "A Bader charge is not an oxidation state: in a salt it's usually smaller, and in an alloy it also counts how the atoms share the space.", "Our own script averages the atoms' charges, and gives any maximum of the density on a bond between two like atoms of a non-metal or metalloid to those atoms.", "Electrons between the atoms, as in an electride, count as an atom's unless the density has a maximum there.", "The values leave out spin–orbit coupling."], "caution": "The crystal's structure or ground state is in some doubt; see the notes after the results.", "structure": {"cell": {"a": 12.568, "c": 4.122}, "sites": [["Tl", "2c", "1/3", "2/3", 0], ["Tl", "3f", 0.2871, 0, 0], ["Ca", "3g", 0.6716, 0, 0.5], ["Cl", "3f", 0.5315, 0, 0], ["Cl", "3f", 0.8172, 0, 0], ["Cl", "6k", 0.1998, 0.451, 0.5]], "relaxed_in": "r²SCAN+rVV10", "starting_structure": "a calculated one from the Alexandria database"}, "values": {"mean_charges_e": {"Tl": 0.81, "Ca": 1.59, "Cl": -0.74}, "charges_of_unlike_sites_e": {"Cl1": -0.78, "Cl2": -0.76, "Cl3": -0.7}, "mean_basin_volumes_Å3": {"Tl": 28.2, "Ca": 13.1, "Cl": 31.1}}, "ground_state": {"method": "r²SCAN+rVV10", "program": "our DFT code", "energy_above_hull_meV_per_atom": 42, "magnetic_order": "none"}, "notes_on_the_results": {"notes": ["The remaining notes are on the crystal's structure and ground state.", "In our runs, under 1% of the halogen-rich crystals that began from a measured structure were metals without moments. So the real crystal may distort, split its valences or take moments, and have a gap, though HSE06 seldom opened one in such a metal's own structure."]}, "run_times": {"this_property": ["Our DFT code, r²SCAN+rVV10 single point with Bader charges (20 atoms, 192 k-points): 24 s on 16 vCPUs (Intel Xeon)."]}}